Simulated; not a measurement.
{"formula": "Eu4PdPt3", "space_group": "Pmm2", "property": "relaxed structure and formation energy", "method": {"name": "r²SCAN", "program": "our DFT code", "known_error": "On alloys and other crystals with few anions or none in our tests, it missed measured formation enthalpies by 0.05 eV per atom and volumes by 1.5% on average. Its competing phases and elements may have used any of our builds. Put on one zero, their energies agreed within 0.13 meV per atom in nine of ten, but about one magnetic run in fifty ended in another state."}, "notes": ["A learned potential took the relaxation's first steps, and DFT finished it. No distortion of lower symmetry was looked for, except any that an order of spins or orbitals brings, so the crystal may be unstable against one.", "The hull is built from a list of measured and predicted phases of these elements, in the same method. Most of those were relaxed by a learned potential and then loosely by DFT, which in a few left the potential's cell as it was.", "In our tests the cohesive energies of 22 transition metals missed by 0.4 eV per atom on average, and a compound carries its elements' errors in proportion.", "The states at the Fermi level are averaged over about 0.1 eV.", "A label such as Eu1 counts that element's sites, in the structure's order.", "Our list of phases has no other structure of this formula, so none was compared.", "r²SCAN puts Eu's filled 4f levels too high, which narrows the gap of a compound of divalent Eu or closes it, and its volume can be 5% too small. It also binds trivalent Eu too weakly, by about 0.6 eV for each Eu atom beyond its usual error, in our test against measurement.", "r²SCAN can choose the wrong magnetic order in a metal."], "structure": {"cell": {"a": 4.019, "b": 4.407, "c": 10.999}, "sites": [["Eu", "1a", 0, 0, 0], ["Eu", "1b", 0, 0.5, 0.277], ["Eu", "1c", 0.5, 0, 0.4944], ["Eu", "1d", 0.5, 0.5, 0.7764], ["Pd", "1a", 0, 0, 0.7163], ["Pt", "1b", 0, 0.5, 0.5561], ["Pt", "1c", 0.5, 0, 0.2189], ["Pt", "1d", 0.5, 0.5, 0.0543]], "relaxed_in": "r²SCAN", "before_relaxation": {"source": "a guess, made by putting other elements into another crystal's structure, and relaxing or resizing it with learned potentials", "space_group": "Pmm2", "cell": {"a": 4.029, "b": 4.421, "c": 10.913}, "sites": [["Eu", "1a", 0, 0, 0], ["Eu", "1b", 0, 0.5, 0.2775], ["Eu", "1c", 0.5, 0, 0.4948], ["Eu", "1d", 0.5, 0.5, 0.7772], ["Pd", "1a", 0, 0, 0.7167], ["Pt", "1b", 0, 0.5, 0.5565], ["Pt", "1c", 0.5, 0, 0.22], ["Pt", "1d", 0.5, 0.5, 0.0542]]}}, "values": {"formation_energy_eV_per_atom": -0.965, "energy_above_hull_meV_per_atom": 1, "cohesive_energy_eV_per_atom": 4.7, "band_gap_eV": 0.0, "states_at_fermi_level_per_eV_per_atom": 1.21, "unenhanced_sommerfeld_coefficient_mJ_per_K2_per_mol_of_atoms": 2.85, "density_g_per_cm3": 11.08, "volume_Å3_per_atom": 24.35, "magnetic_order": "ferromagnetic", "kind_of_order_is_decided_in_this_method": true, "net_moment_μB_per_formula_unit": 27.57, "formation_energy_with_spin_orbit_eV_per_atom": -0.941, "band_gap_with_spin_orbit_eV": 0.0, "states_at_fermi_level_with_spin_orbit_per_eV_per_atom": null, "dimensions_of_bonding": 3, "is_polar": true, "nearest_neighbours_Å": {"Pd–Pt": 2.82, "Pt–Pt": 2.85, "Eu–Pt": 3.03, "Eu–Pd": 3.05}, "neighbours": {"Eu1": "6 Pt (4 at 3.04 and 2 at 3.14 Å), 1 Pd at 3.12 Å and 6 Eu (2 at 3.76 and 4 at 3.87 Å)", "Eu2": "7 Pt (4 at 3.05, 1 at 3.07 and 2 at 3.17 Å) and 6 Eu (2 at 3.76 and 4 at 3.82 Å)", "Eu3": "5 Pt (1 at 3.03 and 4 at 3.06 Å), 2 Pd at 3.16 Å and 6 Eu (2 at 3.80 and 4 at 3.82 Å)", "Eu4": "4 Pd at 3.05 Å, 3 Pt (1 at 3.06 and 2 at 3.15 Å) and 6 Eu (2 at 3.80 and 4 at 3.87 Å)", "Pd": "2 Pt at 2.82 Å and 7 Eu (4 at 3.05, 1 at 3.12 and 2 at 3.16 Å)", "Pt1": "2 Pd at 2.82 Å and 7 Eu (4 at 3.06, 1 at 3.07 and 2 at 3.15 Å)", "Pt2 and Pt3": "2 Pt at 2.85 Å and 7 Eu at 3.03 to 3.17 Å"}, "lowest_mixture_of_other_formulas": [{"formula": "Eu5Pt4", "space_group": "Pnma", "share_of_atoms": 0.562, "formation_energy_eV_per_atom": -1.004, "structure_is_from": "the Materials Project"}, {"formula": "EuPt", "space_group": "Cmcm", "share_of_atoms": 0.25, "formation_energy_eV_per_atom": -1.044, "structure_is_by_analogy": true}, {"formula": "EuPd2", "space_group": "Fd-3m", "share_of_atoms": 0.188, "formation_energy_eV_per_atom": -0.749, "structure_is_from": "the Materials Project"}], "energy_above_that_mixture_meV_per_atom": 1}, "notes_on_the_results": {"notes": ["The values with spin–orbit coupling rest on a further run, with no atom moved and the spins started along c. All the others leave it out. In our tests on six compounds, our DFT code and VASP differed by 0.01 eV per atom on average in the coupling's effect on the formation energy. The states vary steeply with energy near the Fermi level, so their average can be far from the density at that level itself.", "The formation energy is relative to distorted bcc Eu (antiferromagnetic in r²SCAN), fcc Pd (ferromagnetic in r²SCAN, unlike the real metal; the moments lower that metal by about 10 meV per Pd atom) and fcc Pt.", "The relaxed crystal is itself among the listed phases, one built by analogy with a form of La₄PdPt₃."]}, "run_times": {"relaxation_and_ground_state": ["The learned potential PET-OMat, first guess at the structure, which DFT may not use (8 atoms): 8 s on 4 vCPUs (AMD EPYC).", "Our DFT code, r²SCAN single point, 10 runs (8 atoms, spin-polarised): from 37 s to 48 s (both of those: 168 k-points, light settings) on 4 vCPUs (Intel Xeon), summing to 7.1 min.", "Our DFT code, r²SCAN single point, 25 runs (spin-polarised): from 20 s (16 atoms, 84 k-points, light settings) to 2.6 min (16 atoms, 252 k-points) on 16 vCPUs, summing to 20 min.", "Our DFT code, r²SCAN relaxation (8 atoms, 210 k-points, spin-polarised, 5 steps): 27 s on 16 vCPUs (Intel Xeon).", "Our DFT code, r²SCAN single point with band energies (8 atoms, 504 k-points, bands at 225 k-points, spin-polarised): 66 s on 16 vCPUs (Intel Xeon).", "Our DFT code, r²SCAN single point with density of states (8 atoms, 147 k-points, 1,176-point k-mesh for the density of states, spin-polarised): 40 s on 16 vCPUs (Intel Xeon).", "Our DFT code, r²SCAN+SOC single point with density of states (8 atoms, 147 k-points, 1,176-point k-mesh for the density of states): 99 s on 16 vCPUs (Intel Xeon).", "Together these used 6.7 vCPU-hours."]}}